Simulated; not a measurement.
{"formula": "CsNaFeBr4", "space_group": "P-1", "property": "refractive index and optical absorption", "method": {"name": "r²SCAN+U+rVV10 by independent particles, moved to HSE06's gap, without excitons, local fields, phonons or spin–orbit coupling", "program": "dft", "known_error": "We have no test on magnets, and in our tests on 54 other crystals with direct gaps over 1.2 eV, it missed the refractive index measured below the gap by 3% on average."}, "notes": ["In a magnet one shift for all transitions is crude, and those within an ion's own shell, which colour many such crystals, are missing.", "The onsets share the error of HSE06's gap. In our tests on 44 magnetic insulators of 3d metals, HSE06 missed the measured gap, mostly an edge of absorption, by 0.7 eV on average, and was usually too wide.", "Coordinates of k are in the reciprocal axes of the conventional cell.", "The remaining notes are on the crystal's structure and ground state.", "In our tests on five chlorides and bromides, the gap in r²SCAN with a U was up to 1.5 eV too narrow.", "r²SCAN+U+rVV10 can choose the wrong magnetic order, or give one to a crystal that really has none.", "With a U, an order of the d orbitals can distort a crystal far more than it really does."], "caution": "Some of these results are doubtful; see the notes after them.", "values": {"refractive_index_at_long_wavelengths": 1.74, "electronic_permittivity": 3.02, "refractive_index_at_589_nm": 1.77, "refractive_index_at_589_nm_by_polarisation": {"at 7° from b": 1.76, "at 6° from a": 1.77, "nearly perpendicular to the ab plane": 1.79}, "birefringence_at_long_wavelengths": 0.031, "birefringence_at_589_nm": 0.034, "abbe_number": 30, "onset_of_direct_absorption_at_1_per_μm_eV": 3.88, "onset_above_band_gap_eV": 0.3, "onset_of_direct_absorption_at_10_per_μm_eV": 4.93, "direct_absorption_at_589_nm_per_μm": 0, "efficiency_of_an_ideal_solar_cell_0.5_μm_thick_by_direct_absorption_percent": 0.2}, "structure": {"cell": {"a": 6.767, "b": 7.468, "c": 9.678, "alpha": 90.72, "beta": 108.8, "gamma": 90.29}, "sites": [["Cs", "2i", 0.2438, 0.2548, 0.0622], ["Na", "2i", 0.1918, 0.2505, 0.535], ["Fe", "2i", 0.2179, 0.7542, 0.3223], ["Br", "2i", 0.0312, 0.5013, 0.7127], ["Br", "2i", 0.0332, 0.9964, 0.7155], ["Br", "2i", 0.364, 0.7566, 0.1223], ["Br", "2i", 0.4564, 0.7496, 0.5693]], "relaxed_in": "r²SCAN+U+rVV10 (U = 2.5 eV on Fe)", "starting_structure": "a calculated one from the Alexandria database"}, "ground_state": {"method": "r²SCAN+U+rVV10", "program": "dft", "energy_above_hull_meV_per_atom": 68, "magnetic_order": "antiferromagnetic"}, "notes_on_the_results": {"notes": ["Every transition is moved up by 0.70 eV, which makes the least direct gap 3.60 eV, as in HSE06. The band gap in HSE06 is 3.57 eV, and without phonons nothing is absorbed between the two.", "The transition across r²SCAN+U+rVV10's least direct gap, at the zone-boundary point k = (0.5, −0.5, 0), is forbidden or nearly so: its Kane energy 2|p|²/m is under 0.01 eV. No transition at that point up to 3.0 eV higher has a mean Kane energy of 1 eV.", "Some polarisation reaches 1 per μm at 3.86 eV, but from 4.08 to 4.40 eV none does, and only at 4.58 eV do they all. The first polarisation lies at 43° from a and the last at 47° from c, 63° apart. In between, the strongest absorption falls back to 0.25 per μm, at 4.09 eV.", "Up to 11 eV, the mean ε₂, smoothed by 0.1 eV, has peaks of 0.21 at 4.0 eV, 1.0 at 5.2 eV and 4.1 at 8.6 eV.", "A weaker band lies below the main absorption, and the onset at 1 per μm may be either's.", "The remaining notes are on the crystal's structure and ground state.", "The crystal's relaxation began in space group P2_1/m with 14 atoms in the primitive cell, and didn't keep that symmetry."]}, "run_times": {"this_property": ["HSE06 single point with band energies (14 atoms, 18 k-points, bands at 6 k-points, spin-polarised): 76 s on 16 vCPUs (Intel Xeon).", "r²SCAN+U+rVV10 single point with independent-particle optics (14 atoms, 90 k-points, 45-point k-mesh for the optics, 152 bands, k·p interpolation between the k-points, spin-polarised): 1.9 min on 16 vCPUs (Intel Xeon).", "r²SCAN+U+rVV10 single point with independent-particle optics (14 atoms, 90 k-points, 1 k-point for the optics, 43 empty bands, spin-polarised): 4.3 min on 16 vCPUs (Intel Xeon).", "Together these used 2.0 vCPU-hours."]}}